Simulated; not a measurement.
{"material": "amorphous SiO₂/largely crystalline HfO₂ with an oxide layer of 75% La and 25% Dy", "family": "dipole layers between amorphous silica and largely crystalline hafnia", "design": {"dopant": "La", "codopant": "Dy", "share": 25}, "added_cations_1e14_per_cm2": {"Dy": 1.81, "La": 5.44}, "method": "Learned potentials made this structure. NEP89 quenched the two films, and PET-MAD relaxed them, and then, with every mass set to 25 u, melted the middle of the stack at 5000 K, held it at 3200 K for 4.5 ps, cooled it to 1400 K in 9 ps and then to 100 K, and relaxed it. r²SCAN in our DFT code at 500 eV (PAW, Γ point, dipole correction) then relaxed it for up to 12 steps, towards 0.12 eV/Å. Atoms tagged 0 stayed where the potentials put them, and those tagged 2 moved as one body. The undoped stacks' and crystalline oxides' values were calculated beforehand in our DFT code, with the same PAW files. A threshold shift is the vacuum step of a blank, which is the same stack with a layer of HfO₂, less this stack's. The learned potential is poor for open 4f shells, so it melted Y in place of Dy, and only the DFT relaxation tells the two apart. There Dy is trivalent, with its 4f electrons held in the core, so their levels are left out of the gap.", "check_against_measurements": "This method missed its check: for six elements, differences between mean shifts were 0.32 V off, where 0.25 was allowed and predicting no change gives 0.44. That supports a large change's direction, and not its size. The other quantities are unchecked. Measured with Dy alone, in other stacks: about −0.25 V from a 1 nm cap, of which an unknown share reached the interface (Van Elshocht et al., Journal of Vacuum Science and Technology B 27, 209, 2009).", "limits": "There is no silicon channel, gate metal or fixed charge, and the layer was put at the interface by hand. The potentials have no explicit long-range electrostatics. PET-MAD's energies favour large dipoles more than r²SCAN's do, so it probably exaggerates differences between layers. The slab's free faces can set its gap. The melt's height is fixed by an assumed volume for each oxide, which the added thickness mostly repeats.", "note": "This is one small glass. Its step scatters from glass to glass by 0.6 to 1.2 V, depending on the layer, so only the mean of many is a prediction. A state's shares are as our DFT code divides it among the atoms, and another division would give other shares.", "caution": "Some of these results are doubtful; see the notes after them.", "zero_of_the_shifts": "The blank only adds HfO₂ to HfO₂, which should shift nothing, yet its vacuum step lies 0.26 ± 0.05 V from that of the stack with no layer, for an unknown cause. So the zero of these shifts is unsure by about that much, and those from the blank were mostly more negative than the measured ones.", "threshold_shift_of_all_cells_V": {"mean": -0.62, "standard_error": 0.06, "cells": 127, "mean_from_the_stack_with_no_layer": -0.359}, "r2SCAN": {"vacuum_step_hafnia_less_silica_eV": -1.111, "slab_gap_eV": 4.292, "highest_filled_state_shares": {"O": 0.94, "Si": 0.01, "Hf": 0.02, "La": 0.03, "Dy": 0.01}, "lowest_empty_state_shares": {"O": 0.4, "Si": 0.0, "Hf": 0.55, "La": 0.04, "Dy": 0.0}, "threshold_shift_V": -0.382, "largest_force_left_eV_per_angstrom": 0.095, "dopants": {"Dy": {"effective_coordination_number": 5.27, "oxygen_bond_angstrom": 2.27, "share_of_its_oxygens_on_Si": 0.5, "share_of_its_oxygens_on_Hf": 0.58}, "La": {"effective_coordination_number": 4.92, "oxygen_bond_angstrom": 2.401, "share_of_its_oxygens_on_Si": 0.45, "share_of_its_oxygens_on_Hf": 0.58}}, "Si_O_Si_bridges": 39, "oxygens_on_one_Si": 17, "O_O_bonds": 0}, "HSE06_on_that_structure": {"vacuum_step_hafnia_less_silica_eV": -1.21, "slab_gap_eV": 5.364}, "structure_from_the_learned_potentials": {"cell_angstrom": [10.5, 10.5, 30.0], "elements": "O Si Si O O Si Si O O Si O O Si O O O O O Si O O O O O O O O O Si O O Si O O O Si Si O O O Si O O O Si O O Si O O Si Si Si O Si O O O O Si O O Si Si Si O Si Si O O O O Hf Hf O Hf Hf O O O Hf Hf O O O O O O O O O O Hf O O O Hf Hf Hf O O O O O O Hf O Hf O O O O O O O O O Hf Hf Hf O O O Hf O O O Hf O O Hf Hf Hf O O Hf O O Hf O O Hf O Hf La La O O Dy O La La O La O O O O La O O Dy O O", "tags": "10001011111010010011000010101010111011110000100001011100011010100010011012111211221212221212222112122111222112121122222121111112121121222211112211111111111111111111", "positions_angstrom": [[10.005, 10.471, 10.277], [2.773, 7.508, 6.367], [5.548, 6.995, 7.171], [3.584, 1.217, 8.112], [2.868, 3.164, 9.981], [3.217, 6.475, 8.877], [10.305, 5.497, 10.941], [2.561, 0.893, 15.766], [4.362, 2.11, 14.246], [3.915, 0.69, 14.842], [8.185, 3.358, 14.001], [2.497, 7.604, 7.966], [3.397, 8.507, 13.749], [8.548, 8.969, 6.209], [0.393, 4.509, 6.945], [1.104, 9.756, 12.277], [6.854, 7.806, 7.683], [10.115, 5.268, 9.308], [3.626, 1.75, 9.694], [3.397, 10.286, 13.374], [9.142, 8.653, 8.779], [6.147, 5.694, 6.409], [2.276, 0.732, 5.979], [8.913, 0.657, 7.746], [7.708, 2.602, 9.54], [10.33, 0.14, 5.601], [2.958, 0.664, 10.779], [8.212, 4.478, 7.652], [2.227, 0.454, 12.232], [4.796, 1.503, 5.829], [9.084, 4.803, 11.668], [2.027, 4.667, 6.899], [2.535, 7.8, 12.545], [1.64, 1.809, 12.854], [5.167, 2.011, 10.09], [0.05, 9.358, 9.199], [6.167, 3.268, 9.718], [2.658, 8.651, 15.187], [8.326, 8.862, 11.857], [0.028, 4.636, 14.373], [6.69, 4.342, 7.11], [7.545, 0.778, 5.485], [4.416, 7.71, 6.214], [2.776, 3.269, 6.489], [8.561, 10.267, 11.143], [5.593, 3.934, 8.252], [2.401, 5.958, 5.931], [9.656, 5.201, 7.761], [9.346, 6.672, 7.15], [8.506, 0.964, 12.209], [8.824, 0.057, 6.214], [2.727, 4.517, 10.91], [1.224, 8.206, 11.639], [1.181, 8.513, 10.042], [1.202, 10.078, 6.307], [2.55, 5.073, 8.387], [4.798, 6.534, 8.531], [0.176, 6.949, 11.66], [3.055, 6.096, 10.45], [6.364, 1.635, 6.242], [6.184, 4.26, 10.957], [6.475, 1.238, 7.825], [8.903, 4.693, 14.607], [3.366, 1.736, 6.596], [7.773, 1.135, 8.808], [0.888, 9.844, 7.897], [7.557, 5.003, 17.225], [8.456, 7.984, 7.475], [6.737, 3.186, 5.997], [1.118, 4.521, 11.297], [7.484, 0.029, 9.938], [1.851, 8.677, 5.713], [4.205, 4.71, 16.826], [4.57, 2.172, 24.089], [1.36, 1.282, 19.203], [7.998, 9.078, 20.397], [5.126, 6.651, 20.356], [2.819, 1.024, 24.513], [7.408, 6.618, 17.363], [0.326, 1.131, 16.904], [2.817, 10.09, 22.986], [6.322, 10.088, 22.984], [4.746, 0.038, 18.407], [4.569, 3.425, 22.507], [4.19, 7.957, 19.376], [6.322, 8.715, 24.454], [9.82, 8.714, 24.465], [8.08, 8.677, 22.502], [9.607, 7.705, 20.568], [2.817, 6.276, 24.514], [2.287, 9.203, 17.816], [4.57, 0.7, 22.698], [9.817, 4.834, 22.99], [8.069, 5.953, 22.694], [6.32, 1.023, 24.512], [3.218, 6.424, 16.966], [8.791, 6.143, 19.764], [4.569, 7.423, 24.086], [8.015, 3.087, 20.276], [1.061, 8.677, 22.502], [8.072, 3.427, 22.505], [9.698, 10.2, 20.65], [7.011, 7.222, 20.162], [0.007, 8.046, 15.935], [1.068, 0.704, 22.697], [2.816, 4.836, 22.992], [4.568, 5.95, 22.699], [4.493, 0.388, 20.303], [6.262, 4.685, 20.925], [6.321, 3.465, 24.46], [3.287, 2.083, 20.51], [8.071, 0.704, 22.694], [4.396, 4.768, 14.841], [7.884, 5.903, 14.164], [1.068, 3.426, 22.51], [2.815, 8.716, 24.454], [6.319, 6.275, 24.512], [8.071, 2.17, 24.087], [6.319, 4.837, 22.989], [1.353, 2.993, 20.418], [4.57, 8.675, 22.502], [4.895, 8.007, 13.8], [4.041, 2.871, 17.944], [2.018, 2.246, 17.458], [9.953, 6.596, 18.21], [6.28, 10.041, 20.904], [2.844, 4.63, 20.872], [8.071, 7.423, 24.085], [8.171, 1.81, 18.584], [9.815, 3.463, 24.464], [9.885, 0.808, 18.844], [8.765, 8.234, 17.124], [1.066, 7.424, 24.086], [2.865, 9.947, 20.904], [9.816, 6.271, 24.514], [9.82, 10.085, 22.987], [9.819, 1.02, 24.515], [1.067, 5.951, 22.698], [4.566, 3.621, 20.176], [9.572, 4.719, 20.846], [7.815, 9.463, 18.462], [1.108, 9.695, 16.39], [2.819, 3.465, 24.465], [1.068, 2.17, 24.092], [6.152, 1.466, 17.413], [7.276, 8.149, 13.704], [7.89, 9.047, 15.615], [5.012, 10.39, 15.688], [2.648, 3.539, 14.02], [7.946, 4.466, 18.743], [1.254, 8.581, 19.979], [6.009, 4.262, 13.2], [8.865, 4.692, 16.283], [9.769, 2.737, 12.334], [6.272, 4.153, 16.75], [3.581, 4.307, 12.253], [1.265, 3.783, 18.577], [9.865, 2.291, 20.402], [0.877, 5.811, 16.595], [6.014, 2.162, 20.006], [2.31, 3.843, 16.188], [4.174, 8.545, 17.207], [4.789, 5.283, 18.938], [10.308, 9.426, 18.064]]}, "structure_after_r2SCAN": {"cell_angstrom": [10.5, 10.5, 30.0], "elements": "O Si Si O O Si Si O O Si O O Si O O O O O Si O O O O O O O O O Si O O Si O O O Si Si O O O Si O O O Si O O Si O O Si Si Si O Si O O O O Si O O Si Si Si O Si Si O O O O Hf Hf O Hf Hf O O O Hf Hf O O O O O O O O O O Hf O O O Hf Hf Hf O O O O O O Hf O Hf O O O O O O O O O Hf Hf Hf O O O Hf O O O Hf O O Hf Hf Hf O O Hf O O Hf O O Hf O Hf La La O O Dy O La La O La O O O O La O O Dy O O", "tags": "10001011111010010011000010101010111011110000100001011100011010100010011012111211221212221212222112122111222112121122222121111112121121222211112211111111111111111111", "positions_angstrom": [[9.975, 10.494, 10.249], [2.773, 7.508, 6.367], [5.548, 6.995, 7.171], [3.584, 1.217, 8.112], [2.78, 3.114, 9.86], [3.217, 6.475, 8.877], [10.293, 5.422, 10.942], [2.361, 0.783, 15.543], [4.129, 2.117, 14.092], [3.739, 0.675, 14.657], [8.142, 3.149, 13.815], [2.497, 7.604, 7.966], [3.34, 8.472, 13.619], [8.548, 8.969, 6.209], [0.393, 4.509, 6.945], [0.998, 9.68, 12.23], [6.854, 7.806, 7.683], [10.115, 5.268, 9.308], [3.593, 1.724, 9.676], [3.295, 10.242, 13.224], [9.142, 8.653, 8.779], [6.147, 5.694, 6.409], [2.276, 0.732, 5.979], [8.913, 0.657, 7.746], [7.7, 2.577, 9.578], [10.33, 0.14, 5.601], [2.888, 0.608, 10.696], [8.212, 4.478, 7.652], [2.11, 0.386, 12.118], [4.796, 1.503, 5.829], [9.08, 4.682, 11.616], [2.027, 4.667, 6.899], [2.51, 7.755, 12.415], [1.487, 1.736, 12.705], [5.125, 2.02, 10.105], [0.05, 9.358, 9.199], [6.142, 3.267, 9.729], [2.54, 8.567, 15.016], [8.358, 8.655, 11.626], [-0.039, 4.508, 14.187], [6.69, 4.342, 7.11], [7.545, 0.778, 5.485], [4.416, 7.71, 6.214], [2.776, 3.269, 6.489], [8.505, 10.125, 11.064], [5.593, 3.934, 8.252], [2.401, 5.958, 5.931], [9.656, 5.201, 7.761], [9.346, 6.672, 7.15], [8.359, 0.729, 12.212], [8.824, 0.057, 6.214], [2.706, 4.464, 10.798], [1.151, 8.139, 11.604], [1.135, 8.459, 10.013], [1.202, 10.078, 6.307], [2.55, 5.073, 8.387], [4.798, 6.534, 8.531], [0.142, 6.868, 11.655], [3.041, 6.068, 10.434], [6.364, 1.635, 6.242], [6.183, 4.264, 10.95], [6.475, 1.238, 7.825], [8.823, 4.509, 14.388], [3.366, 1.736, 6.596], [7.773, 1.135, 8.808], [0.888, 9.844, 7.897], [7.387, 4.837, 16.927], [8.456, 7.984, 7.475], [6.737, 3.186, 5.997], [1.128, 4.472, 11.288], [7.446, -0.022, 9.869], [1.851, 8.677, 5.713], [4.006, 4.587, 16.585], [4.34, 2.014, 23.803], [1.154, 1.165, 18.928], [7.764, 8.931, 20.103], [4.9, 6.485, 20.08], [2.589, 0.865, 24.227], [7.275, 6.453, 17.079], [0.11, 1.032, 16.638], [2.587, 9.931, 22.699], [6.092, 9.93, 22.698], [4.538, -0.149, 18.178], [4.339, 3.266, 22.221], [3.915, 7.761, 19.123], [6.092, 8.557, 24.168], [9.59, 8.556, 24.179], [7.85, 8.518, 22.216], [9.35, 7.555, 20.3], [2.587, 6.118, 24.228], [2.068, 9.092, 17.57], [4.34, 0.542, 22.412], [9.587, 4.676, 22.704], [7.839, 5.794, 22.408], [6.09, 0.865, 24.226], [3.018, 6.295, 16.752], [8.563, 6.005, 19.461], [4.339, 7.264, 23.8], [7.79, 2.945, 20.001], [0.831, 8.518, 22.216], [7.842, 3.268, 22.219], [9.469, 10.057, 20.352], [6.772, 7.083, 19.846], [-0.155, 7.926, 15.656], [0.838, 0.545, 22.41], [2.586, 4.677, 22.706], [4.338, 5.792, 22.413], [4.263, 0.248, 20.058], [6.036, 4.54, 20.643], [6.091, 3.306, 24.174], [3.065, 1.944, 20.238], [7.842, 0.545, 22.408], [4.132, 4.779, 14.607], [7.774, 5.697, 13.979], [0.838, 3.267, 22.224], [2.585, 8.557, 24.168], [6.089, 6.116, 24.226], [7.842, 2.012, 23.801], [6.089, 4.678, 22.703], [1.13, 2.864, 20.135], [4.34, 8.517, 22.216], [4.838, 8.004, 13.678], [3.853, 2.718, 17.699], [1.815, 2.12, 17.196], [9.8, 6.489, 17.976], [6.056, 9.887, 20.627], [2.637, 4.489, 20.584], [7.841, 7.264, 23.799], [7.955, 1.672, 18.323], [9.585, 3.304, 24.177], [9.68, 0.699, 18.563], [8.589, 8.104, 16.838], [0.836, 7.265, 23.8], [2.634, 9.8, 20.625], [9.586, 6.112, 24.228], [9.59, 9.926, 22.701], [9.589, 0.861, 24.229], [0.837, 5.793, 22.412], [4.35, 3.462, 19.879], [9.333, 4.586, 20.556], [7.606, 9.317, 18.169], [0.909, 9.586, 16.128], [2.589, 3.307, 24.179], [0.838, 2.011, 23.806], [5.961, 1.286, 17.184], [7.187, 7.919, 13.429], [7.737, 8.895, 15.319], [4.846, 10.38, 15.481], [2.344, 3.588, 13.769], [7.694, 4.308, 18.461], [0.999, 8.45, 19.685], [5.807, 3.996, 13.204], [8.747, 4.499, 16.066], [9.615, 2.524, 12.091], [6.098, 4.026, 16.374], [3.579, 4.15, 12.095], [1.05, 3.672, 18.307], [9.65, 2.16, 20.121], [0.723, 5.686, 16.385], [5.799, 2.007, 19.759], [2.154, 3.724, 15.958], [3.957, 8.424, 16.985], [4.608, 5.125, 18.638], [10.093, 9.32, 17.768]]}, "notes_on_the_results": {"known_limit": "Where our DFT code holds a lanthanide's 4f shell in the core, it uses pslibrary's PAW files with an added f projector. That projector was set by agreement with VASP, so a repeat in VASP isn't wholly independent. "}, "run_times": ["melt and quench of 2 cells with the learned potential PET-MAD, 64 runs (164 atoms): 2,838 to 6,521 s each on 4 vCPUs (AMD EPYC, Intel Xeon).", "r²SCAN relaxation in our DFT code, 127 runs (164 atoms): 148 to 838 s each on 16 vCPUs (AMD EPYC, Intel Xeon).", "HSE06 single point in our DFT code, 4 runs (164 atoms): 502 to 893 s each on 16 vCPUs (AMD EPYC, Intel Xeon)."]}